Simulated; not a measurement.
{"formula": "Na5AuO2Se", "space_group": "P4/mmm", "property": "electric field gradients and quadrupole couplings", "method": {"name": "r²SCAN", "program": "dft", "known_error": "These runs use's own PAW data, which differ from the ground state's."}, "notes": ["The gradients are for atoms at rest. Vzz is the tensor's principal value of largest size. A coupling is the size of eQVzz/h, for the isotope's tabulated quadrupole moment Q (Stone, IAEA, INDC(NDS)-0833, 2021). A site's number counts its element's sites in the structure's order.", "Spin–orbit coupling is left out, which can move the gradients at and beside Au. In our tests it moved some heavy elements' by next to nothing, and Bi's in Bi₂Se₃ by over half.", "The remaining notes are on the crystal's structure and ground state.", "In our tests on compounds of Rh, Ir, Pd, Pt or Au with oxygen or a halogen, the gap in r²SCAN was typically 30 to 50% narrower than HSE06's, which may itself be too wide.", "With spin–orbit coupling a gap in r²SCAN is usually too narrow, so it needn't be nearer the real one than the gap without."], "values": {"sites": {"Na1": {"Vzz_1e21_V_per_m2": -2.36, "asymmetry": 0.0, "isotope": "23Na", "quadrupole_coupling_size_MHz": 5.94, "highest_NQR_line_MHz": 2.97}, "Na2": {"Vzz_1e21_V_per_m2": -2.99, "asymmetry": 0.01, "isotope": "23Na", "quadrupole_coupling_size_MHz": 7.51, "highest_NQR_line_MHz": 3.75}, "Au": {"Vzz_1e21_V_per_m2": -53.7, "asymmetry": 0.0, "Vzz_axis": "along c (towards a neighbouring O)", "isotope": "197Au", "quadrupole_coupling_size_MHz": 710, "highest_NQR_line_MHz": 355}, "O": {"Vzz_1e21_V_per_m2": 10.3, "asymmetry": 0.0, "isotope": "17O", "quadrupole_coupling_size_MHz": 6.36, "highest_NQR_line_MHz": 1.91}, "Se": {"Vzz_1e21_V_per_m2": 2.89, "asymmetry": 0.0}}}, "structure": {"cell": {"a": 4.587, "c": 8.522}, "sites": [["Na", "1a", 0, 0, 0], ["Na", "4i", 0, 0.5, 0.238], ["Au", "1b", 0, 0, 0.5], ["O", "2g", 0, 0, 0.2653], ["Se", "1c", 0.5, 0.5, 0]], "relaxed_in": "r²SCAN", "starting_structure": "a calculated one, made by putting other elements into a structure from the Materials Project or the Crystallography Open Database and relaxing it with the learned potential PET-OMat"}, "ground_state": {"method": "r²SCAN", "program": "dft", "energy_above_hull_meV_per_atom": 0, "magnetic_order": "none"}, "notes_on_the_results": {"notes": ["By Löwdin's projections in the DFT code, Au's d orbitals hold 9.51 electrons, and dxy + dx²−y² − (dxz + dyz)/2 − dz² is +0.46, with z along the axis of Vzz. These counts move charge from anions to cations, so they compare only between sites with like neighbours, and to about 0.03 electron. A positive imbalance makes Vzz more positive, but uneven p orbitals, which aren't counted, often outweigh it.", "The gradient at Au is less sure than the known error says. Those of linear gold(I) were 11 to 38% too small, and those of square-planar gold(III) up to 1.9 mm/s off, most of all where the measured one is near zero."]}, "run_times": {"this_property": ["r²SCAN single point with electric field gradients (9 atoms, 192 k-points): 9 s on 4 vCPUs (Intel Xeon).", "r²SCAN single point (9 atoms, 192 k-points): 9 s on 4 vCPUs (Intel Xeon).", "Together these used 72 vCPU-seconds."]}}